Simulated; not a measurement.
{"formula": "MgNi5As3", "space_group": "Cmcm", "property": "orbital make-up of the electronic states", "method": {"name": "r²SCAN, with Löwdin's projections of the states", "program": "our DFT code", "known_error": "In our tests on 61 crystals, our DFT code and VASP agreed within 0.05 eV on a centre and 1 point on a share nine times in ten, but another choice of orbitals often changes a share by 10 to 60% of itself, and typically moves a centre by 0.1 eV, or by 0.3 for an early metal's d and 0.7 for a metal's p."}, "notes": ["Our DFT code projects the states on free atoms' orbitals, made orthogonal by Löwdin's method, and our own script averages over energy, so counts and shares are approximate.", "A shell's centre is the mean energy of the middle 80% of its filled states, over all its element's atoms, and its marks are the means around their 10% and 90% points. Its count includes its share of the bonds, so a formally empty shell has one too.", "Energies are from the Fermi level, and states are counted down to −12 eV, or −17 for As 4s and As 4p. A shell may have gaps between its marks, so its centre is a mean and needn't be a level. Weight in a distant band can pull a mark far out, and the centre too.", "Densities of states are of both spins, and are converged to about 5%, except beside narrow peaks and in dips. Those at the Fermi level are averaged over about 0.1 eV, so beside a steep edge they take in its tail.", "The rest of the states lies in shells that aren't named, such as most elements' outer s, or in no orbital, as between the atoms. Most metals' empty p shells aren't projected on, so their neighbours' counts and shares take in part of that weight."], "structure": {"cell": {"a": 3.57, "b": 12.417, "c": 11.605}, "sites": [["Mg", "4c", 0, 0.084, 0.25], ["Ni", "4a", 0, 0, 0], ["Ni", "8f", 0, 0.1961, 0.562], ["Ni", "8f", 0, 0.4479, 0.1437], ["As", "4c", 0, 0.8628, 0.25], ["As", "8f", 0, 0.3788, 0.5514]], "relaxed_in": "r²SCAN", "starting_structure": "a calculated one from the Alexandria database"}, "values": {"filled_shells": {"Ni 3d": {"electrons_per_atom": 8.9, "centre_eV": -2.19, "lower_mark_eV": -4.2, "upper_mark_eV": -0.9}, "As 4s": {"electrons_per_atom": 1.7, "centre_eV": -12.33, "lower_mark_eV": -13.6, "upper_mark_eV": -7.2}, "As 4p": {"electrons_per_atom": 4.0, "centre_eV": -4.82, "lower_mark_eV": -6.9, "upper_mark_eV": -1.5}}, "states_at_the_fermi_level_per_eV_per_atom": 0.47, "mean_states_per_eV_per_atom_in_ranges_from_the_fermi_level": {"−1.5 to 0 eV": 1.05, "−0.3 to 0 eV": 0.54, "0 to 0.3 eV": 0.56, "0 to 1.5 eV": 0.42}, "shares_at_the_fermi_level_percent": {"Ni 3d": 64, "As 4p": 25, "As 4s": 3, "the rest": 8}, "states_at_the_fermi_level_per_eV_per_atom_of_its_element": {"Ni 3d": 0.54, "As 4s": 0.041, "As 4p": 0.34}}, "ground_state": {"method": "r²SCAN", "program": "our DFT code", "energy_above_hull_meV_per_atom": 46, "magnetic_order": "none"}, "notes_on_the_results": {"notes": ["Within 1.5 eV of the Fermi level the density of states, per eV and atom and averaged over about 0.1 eV, is highest (2.60) at the lower end of that range. Within 1.5 eV of the Fermi level it is lowest (0.27) at +1.00 eV."]}, "run_times": {"this_property": ["Our DFT code, r²SCAN single point with density of states (18 atoms, 300 k-points, 2,166-point k-mesh for the density of states): 57 s on 16 vCPUs (AMD EPYC)."]}}